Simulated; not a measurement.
{"formula": "MgCu4Sn", "space_group": "F-43m", "property": "surface energy and work function", "of": {"face": "(1 0 0)", "termination": "half a plane of Mg, with 2 Cu at 0.88 Å beneath it as cut"}, "method": {"name": "r²SCAN on a slab", "program": "dft", "known_error": "In our r²SCAN tests, work functions were 0.2 eV too low on average and up to 0.7 (37 faces of 16 crystals), and five elements' mean surface energies within 21% of measurement; compounds' are untested."}, "notes": ["The surface stress is rough: in our test on one face of a metal, it went from 0.8 to 1.9 N/m with the mesh and the thickness.", "The cut leaves half of one plane on each side, and a face that ends in a whole plane can have very different values.", "The cut breaks 24.6 Mg–Cu (2.90 Å), 16.4 Cu–Cu (2.48 Å), 16.4 Cu–Sn (2.90 Å) and 8.2 Mg–Sn (3.03 Å) bonds per nm², for the two new faces together.", "The slab is bare and stoichiometric. A learned potential (PET-OMat) chose its cut and starting positions, from which r²SCAN relaxed it. A reconstruction may have been missed, and no other thickness was tried.", "The values leave out spin–orbit coupling."], "values": {"surface_energy_J_per_m2": 1.36, "work_function_eV": 3.81, "tensile_surface_stress_averaged_over_directions_N_per_m": 0.3, "outer_atoms_move_out_from_slab_middle_A": {"Mg": -0.4}}, "structure": {"cell": {"a": 6.989}, "sites": [["Mg", "4a", 0, 0, 0], ["Cu", "16e", 0.6255, 0.6255, 0.6255], ["Sn", "4c", 0.25, 0.25, 0.25]], "relaxed_in": "r²SCAN", "starting_structure": "a calculated one from the Materials Project", "slab": {"atoms": 48, "thickness_A": 14.0, "surface_cell": {"a": 6.99, "b": 6.99, "gamma": 90.0}}}, "ground_state": {"method": "r²SCAN", "program": "dft", "energy_above_hull_meV_per_atom": 0, "magnetic_order": "none"}, "notes_on_the_results": {"notes": ["Another cut of this face gives 1.44 J/m², as the mean of its two sides."]}, "run_times": {"this_property": ["The learned potential PET-OMat, first guess at the structure, which DFT may not use (6 atoms): 11 s on 4 vCPUs (AMD EPYC).", "The learned potential PET-OMat, screening and relaxations of candidate slabs, 3 runs (at most 112 atoms): from 46 s (1 face) to 2.6 min (7 faces) on 16 vCPUs (AMD EPYC), summing to 4.2 min.", "r²SCAN relaxation in a fixed cell, 6 runs (cell with vacuum): from 21 s (24 atoms, 64 k-points, 4 steps) to 2.0 min (48 atoms, 40 k-points, 5 steps) on 16 vCPUs (AMD EPYC), summing to 6.2 min.", "r²SCAN single point, 8 runs: from 23 s (24 atoms, 121 k-points, cell with vacuum) to 1.8 min (48 atoms, 77 k-points, cell with vacuum) on 16 vCPUs (AMD EPYC), summing to 8.1 min.", "r²SCAN single point, 3 runs (6 atoms): from 55 s (2,057 k-points) to 1.8 min (2,376 k-points) on 4 vCPUs (AMD EPYC), summing to 3.7 min.", "Together these used 5.2 vCPU-hours.", "These runs were for 6 cuts of its faces together."]}}